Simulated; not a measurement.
{"formula": "BaTi2O5", "space_group": "Pnma", "property": "core-level binding energy in X-ray photoemission", "of": {"line": "Ba 3d5/2"}, "method": {"name": "HSE06 without the valence electrons' spin–orbit coupling, with a core electron taken out of one atom in a supercell of 96 atoms, and the valence electrons relaxed (ΔSCF)", "program": "dft", "known_error": "In our tests without moments, this calculation in HSE06 put 15 measured lines of elements past Ti too low by 0.4 to 2.8 eV, and in our runs it put the 3d lines of Ba and Cs about 5 eV below estimates that add r²SCAN's shift to the metal's measured line, so only differences between one element's crystals should be set against measurements."}, "notes": ["The hole leaves the supercell charged. The DFT code adds 0.42 eV for its periodic images, with the electrons' permittivity of 4.3 to 4.4 that it gives in r²SCAN.", "Counted from the valence band's top, an energy tells as much of that top as of the atom's charge, and a spectrum that is counted from the Fermi level would lie higher.", "The energies are the calculation's own, with no measured line to set their scale. In the supercell, the DFT code's search for a lower state of the electrons was off. Satellites, vibrations and surfaces are left out.", "The remaining notes are on the crystal's structure and ground state.", "In a wide-gap oxide of Ti, V, Nb, Ta, Mo or W, the gap in r²SCAN is typically 0 to 15% below the measured edge of absorption, by our tests."], "structure": {"cell": {"a": 10.304, "b": 3.919, "c": 10.913}, "sites": [["Ba", "4c", 0.05, 0.25, 0.177], ["Ti", "4c", 0.1468, 0.25, 0.5923], ["Ti", "4c", 0.2662, 0.25, 0.8974], ["O", "4c", 0.0996, 0.25, 0.9246], ["O", "4c", 0.1992, 0.25, 0.417], ["O", "4c", 0.2654, 0.25, 0.7201], ["O", "4c", 0.3258, 0.25, 0.0694], ["O", "4c", 0.4893, 0.25, 0.8508]], "relaxed_in": "r²SCAN", "starting_structure": "a calculated one from the Materials Project"}, "values": {"binding_energy_from_the_valence_band_top_eV": 772.74, "counted_from": "the valence band's top"}, "ground_state": {"method": "r²SCAN", "program": "dft", "energy_above_hull_meV_per_atom": 1, "magnetic_order": "none"}, "notes_on_the_results": {"notes": ["The same calculation in plain r²SCAN gives 776.40 eV. Part of that difference is the core's own, and alike in all of the element's crystals."]}, "run_times": {"this_property": ["HSE06 single point (32 atoms, 12 k-points): 16 s on 16 vCPUs (AMD EPYC).", "r²SCAN DFPT permittivity and Born charges with their ground state (32 atoms, 24 k-points, further k-points of its own for the field's response): 19 s on 16 vCPUs (AMD EPYC).", "pydefect, image-charge correction: 1 s on 4 vCPUs (AMD EPYC).", "HSE06 ΔSCF core-level binding energy from a ground state and a spin-polarised core-hole run (96 atoms, 4 k-points): 38 min on 32 vCPUs (AMD EPYC).", "r²SCAN single point (32 atoms, 12 k-points): 8 s on 4 vCPUs (AMD EPYC).", "r²SCAN ΔSCF core-level binding energy from a ground state and a spin-polarised core-hole run (96 atoms, 4 k-points): 75 s on 16 vCPUs (AMD EPYC).", "Together these used 21 vCPU-hours."]}}